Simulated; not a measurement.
{"step": "SiHCl* → SiCl* + H*", "face": "TiSi(210)", "about": "Part of a network of reactions for the thermal atomic layer deposition of TiSi on itself. The slab was cut from the crystal at rev-vdW-DF2's lattice (a = 6.520, b = 3.632, c = 4.994 Å), and is 8.2 Å thick, with its lowest 56% of atoms held and Si outermost. In rev-vdW-DF2 it had the lowest surface energy of 38 endings of 9 low-index faces that aren't polar, each in its smallest cell, at chemical potentials midway between those of the film's equilibria with its two neighbouring solids. In rev-vdW-DF2's tests of this slab with Cl, CO and an adatom, a finer k-mesh than the energies' moved an energy of adsorption by up to 0.005 eV (0.3%), a wider cell (where the site was the same) by 0.006 eV (0.4%), and more held layers by 0.03 eV (1.6%), where the percentages are of those energies' mean size.", "method": "Plane-wave PAW DFT in our DFT code. rev-vdW-DF2 made the structures and vibrations, from starts that learned potentials proposed, and r²SCAN+rVV10, optB88-vdW and RPBE are single points on those structures. optB88-vdW is close kin to rev-vdW-DF2, so their agreement shows little, and RPBE has no dispersion, so it binds large fragments too weakly. A star marks what is adsorbed. Each fragment is alone in its cell on a clean face, where a film that grows is crowded and rough. Energies are electronic, with no zero-point energy unless they say so. The slab is Ti32Si32, with its lowest 36 atoms held, in a cell of 0.97 nm² by 25 Å, with a dipole correction. Its k-mesh is 2×2 shifted for structures and 3×3 shifted for energies, which are extrapolated from a Gaussian smearing of 0.2 eV. Each energy had a search for lower electronic states. rev-vdW-DF2's also tested for a magnet, and the other methods have spin only where it found one. Wavenumbers are with the slab held still, so by the reduced mass the stretch of a bond to one of its atoms is too low, by up to about half where that atom is much the lighter. Reactants and products are each at their lowest found, and apart, from runs that aren't among those timed here. Atoms count as bonded within 1.22 times the sum of their covalent radii plus 0.1 Å, and hollows of different stacking aren't told apart.", "search": "The learned potential PET-MAD began 18 scans and 40 guesses with the bonds half made, and refined the lowest, which it also tried at 24 other places. Another learned potential climbed from 32 copies of the lowest tops. DFT tried 3 of the lowest paths, and a lower one may exist. Moves between sites and conformers are taken to be faster than the step. One calculator jumped between all these structures, which is the likely cause of any warning on its trajectory's energy.", "known_errors": ["Against 15 barriers of small molecules on Ru, Rh, Ir and NiAl, derived from measurements (three are those of functionals that match molecular beams, one of them RPBE), the mean absolute error was 0.41 eV (46% of the mean size) in rev-vdW-DF2, 0.50 (55%) in r²SCAN+rVV10, 0.35 (39%) in optB88-vdW and 0.16 (18%) in RPBE. On average rev-vdW-DF2 put the 7 from the gas 0.56 eV (77%) too low, the 5 splittings on the surface 0.29 eV (31%) too low and the 3 recombinations 0.28 eV (22%) too high. In rev-vdW-DF2, 29 differences between them of over 0.2 eV (0.87 on average) were 58% off, and 86% had the right sign. So rev-vdW-DF2 missed our pass mark (0.2 eV and 25%, with differences under 50% off and 85% right in sign). RPBE met it. Trends between faces are barely tested. No measured case had a halogen, a precursor or a large ligand, or was on Mo or a silicide.", "A random 162 steps were searched again on PET-MAD alone, about three times as hard and from another seed. In rev-vdW-DF2 its top was over 0.1 eV lower (about 14% of a typical barrier) in 24, and that much higher in 11. Only 10 of the lower ones were converged saddles that lead to the products, and those were at most 0.5 eV lower.", "As a test of the program alone, VASP made r²SCAN+rVV10 single points on the same structures for 1099 steps of smaller fragments without spin. Its barriers differed from our DFT code's by a mean 0.004 eV (0.6% of their mean size), and by at most 0.03."], "outcome": "The top is a saddle that was converged on DFT's forces, with a negative curvature along its mode. DFT relaxations from its two sides gave the structures before and after it. Those could stop at 0.05 eV/Å, so either may be a shelf and no true minimum.", "top_above_the_reactants_eV": {"r²SCAN+rVV10": 0.71, "optB88-vdW": 0.74, "RPBE": 0.57}, "reaction_energy_eV": {"rev-vdW-DF2": 0.17, "r²SCAN+rVV10": 0.26, "optB88-vdW": 0.2, "RPBE": 0.29, "range": "0.12 eV, 52% of their mean size (0.09 eV without RPBE)", "signs": "agree"}, "rates": {"about": "By transition-state theory, at kT/h over the highest in free energy of the top and the two sides, with no tunnelling, diffusion or count of equivalent paths. Where two fragments meet, a constant is per site, and is to be multiplied by both coverages. The adsorbate's atoms vibrate harmonically on a rigid slab, with imaginary modes and those under 50 cm⁻¹ raised to that, which understates the entropy of what is loosely bound.", "°C": [200, 300, 400], "forward": {"rev-vdW-DF2_zero_point_change_to_the_top_eV": -0.08, "rev-vdW-DF2_prefactor_over_the_top_at_300_°C_per_s": "2.1e+13", "log10_rate_constant_per_s": {"rev-vdW-DF2": [6.8, 8.0, 8.8], "r²SCAN+rVV10": [6.6, 7.8, 8.7], "optB88-vdW": [6.2, 7.5, 8.4], "RPBE": [8.0, 9.0, 9.7], "range": [1.8, 1.5, 1.3], "range_without_RPBE": [0.6, 0.5, 0.4]}}, "backward": {"rev-vdW-DF2_zero_point_change_to_the_top_eV": -0.05, "rev-vdW-DF2_prefactor_over_the_top_at_300_°C_per_s": "2.7e+13", "log10_rate_constant_per_s": {"rev-vdW-DF2": [8.5, 9.4, 10.0], "r²SCAN+rVV10": [9.2, 10.0, 10.6], "optB88-vdW": [8.2, 9.2, 9.9], "RPBE": [10.9, 11.4, 11.7], "range": [2.7, 2.2, 1.8], "range_without_RPBE": [1.0, 0.8, 0.7]}}}, "in_rev-vdW-DF2": {"apart": {"SiHCl*": "Si to 1 Si and 2 Ti; Cl to 1 Ti", "H*": "H to 1 Si and 2 Ti", "SiCl*": "Si to 1 Si and 2 Ti; Cl to 1 Ti"}, "along_the_path": {"before": {"eV_against_the_top_on_the_structures_mesh": -0.4, "parting_Si1–H2_Å": 1.59, "bonded": "Si to 1 Si and 2 Ti; H to 1 Ti"}, "top": {"eV_against_the_top_on_the_structures_mesh": 0.0, "parting_Si1–H2_Å": 2.17, "bonded": "Si to 1 Si and 2 Ti; H to 2 Ti"}, "after": {"eV_against_the_top_on_the_structures_mesh": -0.01, "parting_Si1–H2_Å": 2.45, "bonded": "Si to 1 Si and 2 Ti; H to 2 Ti"}}, "at_the_top": {"bonds_to_the_slab_Å": {"Si1–Ti(s)": [2.46, 2.55], "Si1–Si(s)": [2.48], "H2–Ti(s)": [1.85, 2.12]}, "own_bonds_Å": {"Si1–Cl3": 2.09}, "bader_charge_e": -0.75, "bader_charges_e": {"Si1": 0.4, "H2": -0.42, "Cl3": -0.73}, "work_function_eV": {"clean": 4.59, "with_it": 4.94}, "d_band_centre_of_the_bonded_atoms_when_clean_eV": 1.03, "largest_move_of_a_slab_atom_Å": 0.14, "wavenumbers_cm-1": "413i 39 58 170 180 230 503 531 1321", "structure_Å": "Si1 0.00 0.00 1.33; H2 0.92 -1.83 0.63; Cl3 0.73 -0.06 3.28; Ti(s) 1.26 -0.68 -0.78; Ti(s) -1.67 0.71 -0.32; Si(s) 0.54 2.03 0.02; Ti(s) 0.66 -3.68 -0.38"}}, "run_times": ["a search for a fragment's poses with the learned potential PET-MAD (67 atoms): 78 s on 16 vCPUs (AMD EPYC).", "a search for a step's saddles with the learned potential PET-MAD (67 atoms): 250 s on 16 vCPUs (AMD EPYC).", "rev-vdW-DF2 search for a saddle and its ends in our DFT code, with the learned potential PET-MAD choosing the steps, 2 runs (67 atoms): 237 to 420 s each on 16 vCPUs (AMD EPYC, Intel Xeon).", "rev-vdW-DF2 relaxation of a slab in our DFT code (64 atoms): 52 s on 16 vCPUs (Intel Xeon).", "rev-vdW-DF2 single point on a slab in our DFT code, with a search for lower electronic states, 3 runs (64 to 67 atoms): 60 to 317 s each on 16 vCPUs (AMD EPYC, Intel Xeon).", "r²SCAN+rVV10 single point on a slab in our DFT code, with a search for lower electronic states, 2 runs (64 to 67 atoms): 102 to 346 s each on 16 vCPUs (AMD EPYC, Intel Xeon).", "optB88-vdW single point on a slab in our DFT code, with a search for lower electronic states, 2 runs (64 to 67 atoms): 26 to 72 s each on 16 vCPUs (AMD EPYC, Intel Xeon).", "RPBE single point on a slab in our DFT code, with a search for lower electronic states, 2 runs (64 to 67 atoms): 32 to 37 s each on 16 vCPUs (AMD EPYC, Intel Xeon).", "searches for saddles and their ends with a learned potential, and not DFT (67 atoms): 18 s on one shared H100.", "rev-vdW-DF2 force constants of an adsorbate by finite differences in our DFT code (67 atoms): 229 s on 16 vCPUs (Intel Xeon)."]}